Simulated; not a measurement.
{"formula": "MgCdCr4Se8", "space_group": "F-43m", "property": "relaxed structure and formation energy", "method": {"name": "r²SCAN", "program": "dft", "known_error": "On compounds other than oxides and halides in our tests, it missed measured formation enthalpies by 0.06 eV per atom and volumes by 1.6% on average. Its competing phases and elements may have used any of our builds. Put on one zero, their energies agreed within 0.13 meV per atom in nine of ten, but about one magnetic run in fifty ended in another state."}, "notes": ["A learned potential took the relaxation's first steps, and DFT finished it. No distortion of lower symmetry was looked for, except any that an order of spins or orbitals brings, so the crystal may be unstable against one.", "The hull is built from a list of measured and predicted phases of these elements, in the same method. Most of those were relaxed by a learned potential and then loosely by DFT, which in a few left the potential's cell as it was.", "In our tests the cohesive energies of 22 transition metals missed by 0.4 eV per atom on average, and a compound carries its elements' errors in proportion.", "A label such as Se1 counts that element's sites, in the structure's order.", "Our list of phases has no other structure of this formula, so none was compared.", "r²SCAN can choose the wrong magnetic order, or give one to a crystal that really has none."], "caution": "Some of these results are doubtful; see the notes after them.", "structure": {"cell": {"a": 10.765}, "sites": [["Mg", "4a", 0, 0, 0], ["Cd", "4c", 0.25, 0.25, 0.25], ["Cr", "16e", 0.6255, 0.6255, 0.6255], ["Se", "16e", 0.3897, 0.3897, 0.3897], ["Se", "16e", 0.8627, 0.8627, 0.8627]], "relaxed_in": "r²SCAN", "before_relaxation": {"source": "a calculated one, made by putting other elements into a structure from the Materials Project or the Crystallography Open Database and relaxing it with the learned potential PET-OMat", "space_group": "F-43m", "cell": {"a": 10.814}, "sites": [["Mg", "4a", 0, 0, 0], ["Cd", "4c", 0.25, 0.25, 0.25], ["Cr", "16e", 0.6256, 0.6256, 0.6256], ["Se", "16e", 0.3906, 0.3906, 0.3906], ["Se", "16e", 0.8618, 0.8618, 0.8618]]}}, "values": {"formation_energy_eV_per_atom": -0.936, "energy_above_hull_meV_per_atom": 0, "cohesive_energy_eV_per_atom": 3.58, "band_gap_eV": 0.97, "gap_is_direct": false, "least_direct_gap_eV": 1.3, "density_g_per_cm3": 5.2, "volume_Å3_per_atom": 22.28, "magnetic_order": "ferromagnetic", "kind_of_order_is_decided_in_this_method": true, "net_moment_μB_per_formula_unit": 12.0, "dimensions_of_bonding": 3, "is_polar": false, "nearest_neighbours_Å": {"Cr–Se": 2.55, "Mg–Se": 2.56, "Cd–Se": 2.6}, "neighbours": {"Mg": "4 Se at 2.56 Å [MgSe₄ tetrahedron]", "Cd": "4 Se at 2.60 Å [CdSe₄ tetrahedron]", "Cr": "6 Se (3 at 2.55 and 3 at 2.56 Å) [CrSe₆ octahedron, angles 82 to 97°]", "Se1": "3 Cr at 2.55 Å and 1 Cd at 2.60 Å", "Se2": "3 Cr at 2.56 Å and 1 Mg at 2.56 Å"}, "shortest_distances_of_other_pairs_Å": {"Cr–Cr": 3.79}, "lowest_mixture_of_other_formulas": [{"formula": "CdCr2Se4", "space_group": "Fd-3m", "share_of_atoms": 0.5, "formation_energy_eV_per_atom": -0.84, "structure_is_from": "the Materials Project"}, {"formula": "MgCr2Se4", "space_group": "Fd-3m", "share_of_atoms": 0.5, "formation_energy_eV_per_atom": -1.033, "structure_is_from": "the Materials Project"}], "energy_above_that_mixture_meV_per_atom": 0}, "notes_on_the_results": {"notes": ["Through its 4 Se, Mg shares corners with 12 Cr. Through its 4 Se, Cd shares corners with 12 Cr. Through its 6 Se, Cr shares edges with 6 Cr, and corners with 3 Mg and 3 Cd.", "The formation energy is relative to hcp Mg, hcp Cd, antiferromagnetic bcc Cr and trigonal Se.", "The band gap is indirect, from Γ to X. Both edges of the gap belong to the majority spin. The least direct gap within one spin lies at a point near k = (0.76, 0, 0). Here k is in the reciprocal axes of the conventional cell.", "Without a U, the gap in r²SCAN of a compound with moments on an open d shell can be several times too narrow."]}, "run_times": {"relaxation_and_ground_state": ["The learned potential PET-OMat, first guess at the structure, which DFT may not use (14 atoms): 9 s on 4 vCPUs (AMD EPYC).", "r²SCAN single point, 9 runs: from 7 s (14 atoms, 3×3×3 k-mesh, light settings) to 55 s (28 atoms, 32 k-points, spin-polarised, light settings) on 4 vCPUs (Intel Xeon), summing to 4.6 min.", "r²SCAN single point, 3 runs (28 atoms, spin-polarised): from 9 s to 12 s (both of those: 32 k-points, light settings) on 16 vCPUs, summing to 32 s.", "r²SCAN relaxation (14 atoms, 3×3×3 k-mesh, spin-polarised, 5 steps): 45 s on 4 vCPUs (Intel Xeon).", "r²SCAN relaxation (28 atoms, 25 k-points, spin-polarised, 4 steps): 25 s on 16 vCPUs (Intel Xeon).", "r²SCAN single point with band energies (14 atoms, 128 k-points, bands at 32 k-points, spin-polarised): 27 s on 16 vCPUs (Intel Xeon).", "r²SCAN single point with band energies, 2 runs (14 atoms, 128 k-points, spin-polarised): 49 s (bands at 12 k-points) and 57 s (bands at 6 k-points) on 4 vCPUs (Intel Xeon).", "Together these used 51 vCPU-minutes."]}}